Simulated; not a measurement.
{"formula": "YMnNiSi2", "space_group": "I-4m2", "property": "plasma frequency and Fermi velocity", "method": {"name": "r²SCAN", "program": "The DFT code and BoltzTraP2 26.3.1", "known_error": "In our tests on 28 metals, its plasma frequencies missed the measured ones by 13% in the median and were mostly too high, most of all in the magnets Fe and FeSn, at 1.7 and 2.6 times the measured."}, "notes": ["BoltzTraP2 interpolated the bands from 264 irreducible k-points. The sums over the Fermi surface are at 300 K, without spin–orbit coupling. The plasma frequency is Drude's, unscreened. All electrons are taken to have one mean free path λ, which isn't calculated. Correlations that make electrons heavier are left out.", "These are the figures of the magnetic order that is given, and can change much with that order.", "The remaining notes are on the crystal's structure and ground state.", "r²SCAN can give a metal moments that are too large, or that the real one lacks, and can choose the wrong order."], "structure": {"cell": {"a": 3.963, "c": 10.072}, "sites": [["Y", "2a", 0, 0, 0], ["Mn", "2c", 0, 0.5, 0.25], ["Ni", "2d", 0, 0.5, 0.75], ["Si", "4e", 0, 0, 0.3815]], "relaxed_in": "r²SCAN", "starting_structure": "a calculated one from the Open Quantum Materials Database"}, "values": {"plasma_frequency_eV": 4.0, "rms_fermi_velocity_1e5_m_per_s": 4.87, "resistivity_times_mean_free_path_1e-16_ohm_m2": 17.8, "lowest_plasma_frequency_eV": 3.55, "highest_plasma_frequency_eV": 4.79, "resistivity_times_mean_free_path_along_best_axis_1e-16_ohm_m2": 13.4, "resistivity_times_mean_free_path_along_worst_axis_1e-16_ohm_m2": 21.3, "spin_polarisation_of_current_percent": 79}, "ground_state": {"method": "r²SCAN", "program": "dft", "energy_above_hull_meV_per_atom": 13, "magnetic_order": "ferromagnetic"}, "notes_on_the_results": {"notes": ["The plasma frequency is 3.55 eV in the ab plane and 4.79 along c, with a root mean square of 4.00.", "The resistivity times λ is 21.3 × 10⁻¹⁶ Ω m² in the ab plane and 13.4 along c, with a harmonic mean of 17.8.", "The mean plasma frequency is 3.79 eV for the majority spin and 1.30 eV for the minority spin, which add in squares. In these sums the two spins have 0.18 and 0.23 states per eV and atom, with root-mean-square velocities of 6.97 and 2.10 × 10⁵ m/s. With one relaxation time, the current's spin polarisation is 79%, in favour of the majority spin."]}, "run_times": {"this_property": ["r²SCAN single point with band energies, 3 runs (5 atoms, 2,304 k-points, spin-polarised): from 13 s (bands at 89 k-points) to 21 s (bands at 320 k-points) on 16 vCPUs (AMD EPYC), summing to 51 s.", "BoltzTraP2, band interpolation and Boltzmann transport, 2 runs (5 atoms, 7 bands): 9 s (89 irreducible k-points) and 9 s (264 irreducible k-points) on 4 vCPUs (AMD EPYC).", "Together these used 15 vCPU-minutes."]}}